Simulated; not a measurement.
{"formula": "Co2FeGa", "space_group": "Fm-3m", "property": "relaxed structure and ground state", "method": {"name": "PBEsol", "program": "VASP 6.6.1", "in_general": "The crystal is relaxed with density functional theory in VASP, a plane-wave PAW code, using PBEsol, a GGA functional, with spin. DFT starts from a learned potential's guess (PET-MAD or PET-OMat) where that lies near the starting structure, and from the starting structure too where the guess goes far. A few collinear magnetic orders are tried wherever a moment survives, and the relaxation keeps the starting symmetry unless such an order lowers it. All this is at 0 K, for perfectly ordered crystals, without zero-point energy, spin–orbit coupling, a Hubbard U or long-range dispersion forces. VASP gives the energies, forces and stresses, and our own optimiser moves the atoms and the cell, with the stress corrected for the finite cutoff."}, "values": {"volume_Å3_per_atom": 11.2, "density_g_per_cm3": 9.02, "formation_energy_eV_per_atom": -0.229, "band_gap_eV": 0.0, "magnetic_order": "ferromagnetic", "net_spin_moment_μB_per_formula_unit": 4.99, "largest_atomic_spin_moment_μB": 2.73}, "structure": {"cell": {"a": 5.638}, "sites": [["Co", "8c", 0.25, 0.25, 0.25], ["Fe", "4a", 0, 0, 0], ["Ga", "4b", 0.5, 0.5, 0.5]], "relaxed_in": "PBEsol", "starting_structure": "a measured one from the Crystallography Open Database", "before_relaxation": {"space_group": "Fm-3m", "cell": {"a": 5.737}, "sites": [["Co", "8c", 0.25, 0.25, 0.25], ["Fe", "4a", 0, 0, 0], ["Ga", "4b", 0.5, 0.5, 0.5]]}}, "measured": ["Measured at an unlisted temperature: a = 5.737 Å (Buschow et al., Journal of Magnetism and Magnetic Materials 38, 1, 1983; COD 1524168). The relaxed volume is 5.1% smaller."], "notes_on_the_results": {"notes": ["Relaxed Co₂FeGa: space group Fm-3m, 4 atoms in the primitive cell, 11.20 Å³ per atom, 9.02 g/cm³", "Neighbours: Co has 4 Fe at 2.44 Å, 4 Ga at 2.44 Å and 6 Co at 2.82 Å. Fe has 8 Co at 2.44 Å and 6 Ga at 2.82 Å. Ga has 8 Co at 2.44 Å and 6 Fe at 2.82 Å. The shortest Fe–Fe distance is 3.99 Å and Ga–Ga 3.99 Å.", "Formation energy: −0.229 eV per atom, from ferromagnetic hcp Co (space group P6_3/mmc), hcp Fe (space group P6_3/mmc, antiferromagnetic in PBEsol, unlike the real metal; PBEsol puts this form 36 meV per atom lower than bcc Fe) and α-Ga (space group Cmce).", "Magnetism: ferromagnetic, with a net moment of 4.99 μB per formula unit (μ₀M = 1.298 T). The moments within atomic spheres, whose radii are about 0.4 of each atom's shortest bond and so grow with it, are Co 1.20, Fe 2.73, Ga −0.03 μB.", "This is the lowest state found from nine collinear starts. On the structure relaxed from parallel spins, rougher runs with fewer k-points give the states these energies in meV per Co or Fe atom, by the share of pairs that are opposed: parallel, 0; 1/4 of Co–Fe at 2.44 Å, 1/3 of Co–Co at 2.82 Å and half of Fe–Fe at 3.99 Å (0.9 μB on Co), +114; 1/4 of Co–Fe at 2.44 Å, half of Co–Co at 2.82 Å and half of Fe–Fe at 3.99 Å (0.8 μB on Co), +134. With each relaxed and with the full k-points, the best other state of short period lies 132 meV per Co or Fe atom higher. An order that turns over less often, as with two layers up and two down, or unevenly, as with one spin in four, lies closer to parallel spins, at +114 meV per Co or Fe atom in the rougher runs, but isn't counted as the best other state. The list leaves out further states, from +153 up.", "Band gap (PBEsol): none, so it is a metal. Its electrons could fill whole bands, but these overlap the next by at least 1.50 eV. The density of states at the Fermi level, averaged over about 0.1 eV, is 0.26 per eV per atom. Its spin polarisation is 62%, in favour of the majority spin."]}, "run_times": {"this_calculation": ["VASP, PBEsol single point, 11 runs: from 9 s (4 atoms, 8×8×8 k-mesh, light settings) to 3.1 min (8 atoms, 256 k-points, spin-polarised, light settings) on 16 vCPUs, summing to 14 min.", "VASP, PBEsol single point (16 atoms, 128 k-points, spin-polarised, light settings): 3.1 min on 32 vCPUs (Intel Xeon).", "The learned potential PET-OMat, finite-difference Hessian to precondition DFT's relaxation, 4 runs: from 9 s (8 atoms) to 13 s (4 atoms) on 4 vCPUs (AMD EPYC), summing to 43 s.", "VASP, PBEsol relaxation, 4 runs (spin-polarised): from 49 s (4 atoms, 432 k-points, 3 steps) to 5.8 min (8 atoms, 256 k-points, 4 steps) on 16 vCPUs, summing to 14 min.", "VASP, PBEsol single point with band energies (4 atoms, 14×14×14 k-mesh, bands at 96 k-points, spin-polarised): 61 s on 16 vCPUs (Intel Xeon).", "Together these used 9.3 vCPU-hours."]}}